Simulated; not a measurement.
{"formula": "Sr3Ni4Ga4", "space_group": "I-43m", "property": "Bader charges", "method": {"name": "r²SCAN, with Bader's analysis of the density", "program": "our DFT code", "known_error": "In our tests on over 100 crystals, our DFT code's and VASP's mean charges of an element differed by 0.01 e in the median, and by about 0.3 e at most, in perchlorates, where our DFT code's match a calculation with all the electrons."}, "notes": ["A Bader charge is not an oxidation state: in a salt it's usually smaller, and in an alloy it also counts how the atoms share the space.", "Our own script averages the atoms' charges, and gives any maximum of the density on a bond between two like atoms of a non-metal or metalloid to those atoms.", "Electrons between the atoms, as in an electride, count as an atom's unless the density has a maximum there."], "values": {"mean_charges_e": {"Sr": 1.3, "Ni": -0.56, "Ga": -0.41}, "mean_basin_volumes_Å3": {"Sr": 18.9, "Ni": 16.6, "Ga": 22.5}}, "structure": {"cell": {"a": 7.525}, "sites": [["Sr", "6b", 0, 0.5, 0.5], ["Ni", "8c", 0.1208, 0.1208, 0.1208], ["Ga", "8c", 0.3056, 0.3056, 0.3056]], "relaxed_in": "r²SCAN", "starting_structure": "a calculated one from the Open Quantum Materials Database"}, "ground_state": {"method": "r²SCAN", "program": "our DFT code", "energy_above_hull_meV_per_atom": 13, "magnetic_order": "none"}, "run_times": {"this_property": ["Our DFT code, r²SCAN single point with Bader charges (11 atoms, 8×8×8 k-mesh): 30 s on 4 vCPUs (AMD EPYC)."]}}